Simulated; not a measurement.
{"formula": "Zn6GaAl12", "space_group": "R-3", "property": "electric field gradients and quadrupole couplings", "method": {"name": "r²SCAN", "program": "dft", "known_error": "In our tests on 74 crystals, 83 quadrupole couplings of various elements lay typically 10% from the measured ones, and within 25% four times in five, though small ones can be far off."}, "notes": ["The gradients are for atoms at rest. Vzz is the tensor's principal value of largest size. A coupling is the size of eQVzz/h, for the isotope's tabulated quadrupole moment Q (Stone, IAEA, INDC(NDS)-0833, 2021). A site's number counts its element's sites in the structure's order."], "caution": "Some of these results are doubtful; see the notes after them.", "values": {"sites": {"Zn": {"Vzz_1e21_V_per_m2": 0.6, "asymmetry": 0.78, "isotope": "67Zn", "quadrupole_coupling_size_MHz": 1.77, "highest_NQR_line_MHz": 0.486}, "Ga": {"Vzz_1e21_V_per_m2": -1.21, "asymmetry": 0.0, "isotope": "69Ga", "quadrupole_coupling_size_MHz": 5.01, "highest_NQR_line_MHz": 2.5}, "Al1": {"Vzz_1e21_V_per_m2": -0.71, "asymmetry": 0.85, "Vzz_axis": "at 36° to its shortest bond (to Al)", "isotope": "27Al", "quadrupole_coupling_size_MHz": 2.51, "highest_NQR_line_MHz": 0.679}, "Al2": {"Vzz_1e21_V_per_m2": -0.43, "asymmetry": 0.39, "Vzz_axis": "towards a neighbouring Al", "isotope": "27Al", "quadrupole_coupling_size_MHz": 1.52, "highest_NQR_line_MHz": 0.443}}}, "structure": {"cell": {"a": 12.291, "c": 6.811}, "sites": [["Zn", "18f", 0.0341, 0.2796, 0.3305], ["Ga", "3a", 0, 0, 0], ["Al", "18f", 0.0152, 0.1406, 0.6651], ["Al", "18f", 0.0672, 0.5618, 0.6684]], "relaxed_in": "r²SCAN", "starting_structure": "a calculated one from the Alexandria database"}, "ground_state": {"method": "r²SCAN", "program": "dft", "energy_above_hull_meV_per_atom": 49, "magnetic_order": "none"}, "notes_on_the_results": {"notes": ["By Löwdin's projections, Al1's p orbital along the axis of Vzz holds 0.73 electrons, and the two across it 0.81 each on average; Al2's p orbital along the axis of Vzz holds 0.76 electrons, and the two across it 0.84 each on average. These counts move charge from anions to cations, so they compare only between sites with like neighbours, and to about 0.03 electron. In our tests an imbalance of under 0.2 electron followed the gradient poorly.", "At Zn and Ga, a coarser mesh of k-points may change the gradient by up to a quarter, or by 0.04 × 10²¹ V/m² where it is small.", "Where the asymmetry is near 1, Vzz's sign and axis say little."]}, "run_times": {"this_property": ["r²SCAN single point with electric field gradients, 2 runs (19 atoms): 8 s (320 k-points) and 17 s (756 k-points) on 16 vCPUs (AMD EPYC).", "r²SCAN single point (19 atoms, 7×7×7 k-mesh): 14 s on 16 vCPUs (AMD EPYC).", "Together these used 10 vCPU-minutes."]}}